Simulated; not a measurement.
{"formula": "Na5UO2(HSO4)(SO4)3·H2O", "space_group": "P-1", "property": "spin–orbit splittings at the band edges", "method": {"name": "r²SCAN with spin–orbit coupling", "program": "dft", "known_error": "In our tests on 11 semiconductors with no atom heavier than tellurium, r²SCAN's split-off energies were typically 5% under the measured ones (in Carrier and Wei, arXiv:cond-mat/0403409), while its gaps are usually too narrow, and its spin splittings have had only one test against measurement (Sakano et al., arXiv:1205.3005)."}, "notes": ["The bands, and so the gap, were made self-consistent with spin–orbit coupling, with no atom moved.", "The crystal has an inversion, which with time reversal keeps every level twofold, so no band's spins are split.", "Coordinates of k are in the reciprocal axes of the conventional cell.", "The remaining notes are on the crystal's structure and ground state.", "Where empty 5f levels set the gap, that in r²SCAN can be far narrower than a hybrid functional's, and we haven't tested it against measurement.", "With spin–orbit coupling a gap in r²SCAN is usually too narrow, so it needn't be nearer the real one than the gap without."], "caution": "The crystal's structure or ground state is in some doubt; see the notes after the results.", "values": {"r²SCAN_gap_without_the_coupling_eV": 2.2, "r²SCAN_gap_with_the_coupling_eV": 1.97, "valence_top_at": "zone-boundary point k = (0, 0.5, −0.5)", "conduction_bottom_at": "Γ", "valence_spin_splitting_meV": 0, "valence_spin_splitting_coefficient_α_eV_Å": 0, "conduction_spin_splitting_meV": 0, "conduction_spin_splitting_coefficient_α_eV_Å": 0}, "structure": {"cell": {"a": 5.285, "b": 11.469, "c": 13.516, "alpha": 102.32, "beta": 97.79, "gamma": 91.48}, "sites": [["Na", "1a", 0, 0, 0], ["Na", "1g", 0, 0.5, 0.5], ["Na", "2i", -0.0011, 0.5044, 0.7534], ["Na", "2i", 0.0509, 0.7877, 0.1776], ["Na", "2i", 0.4193, 0.029, 0.3867], ["Na", "2i", 0.4674, 0.6746, 0.4099], ["U", "2i", 0.4794, 0.2728, 0.0793], ["H", "2i", 0.0278, 0.9226, 0.7544], ["H", "2i", 0.1388, 0.1974, 0.2862], ["H", "2i", 0.0585, 0.8646, 0.5991], ["S", "2i", 0.0453, 0.1739, 0.5652], ["S", "2i", 0.4659, 0.3875, 0.3518], ["S", "2i", 0.4705, 0.6031, 0.1432], ["S", "2i", 0.4863, 0.0267, 0.8623], ["O", "2i", 0.0429, 0.3043, 0.5825], ["O", "2i", 0.0706, 0.1283, 0.3069], ["O", "2i", 0.0694, 0.8742, 0.359], ["O", "2i", 0.1378, 0.8788, 0.5372], ["O", "2i", 0.1674, 0.2349, 0.0083], ["O", "2i", 0.2048, 0.6953, 0.8537], ["O", "2i", 0.2059, 0.0212, 0.8589], ["O", "2i", 0.2526, 0.3766, 0.8302], ["O", "2i", 0.3016, 0.1331, 0.5505], ["O", "2i", 0.2857, 0.5547, 0.6515], ["O", "2i", 0.2916, 0.48, 0.3906], ["O", "2i", 0.3342, 0.6405, 0.2317], ["O", "2i", 0.3422, 0.3286, 0.2435], ["O", "2i", 0.3707, 0.6695, 0.0639], ["O", "2i", 0.3879, 0.8986, 0.0371], ["O", "2i", 0.4002, 0.4732, 0.0991], ["O", "2i", 0.4141, 0.0947, 0.1432], ["O", "2i", 0.4372, 0.924, 0.2207], ["O", "2i", 0.4868, 0.2962, 0.4124]], "relaxed_in": "r²SCAN", "starting_structure": "a measured one from the Crystallography Open Database"}, "ground_state": {"method": "r²SCAN", "program": "dft", "energy_above_hull_meV_per_atom": 0, "magnetic_order": "none"}, "notes_on_the_results": {"notes": ["Without the coupling, neither edge is a threefold level that lies clear of the other bands, so no split-off energy is given.", "The remaining notes are on the crystal's structure and ground state.", "The ground state's band edges weren't searched for again with spin–orbit coupling, so its gap with that may be too wide."]}, "run_times": {"this_property": ["r²SCAN+SOC single point with band energies (64 atoms, 16 k-points, with a search for the band edges over many further k-points): 57 s on 16 vCPUs (AMD EPYC)."]}}